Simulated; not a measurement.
{"material": "amorphous SiO₂/largely crystalline HfO₂ with an oxide layer of 75% Li and 25% V", "family": "dipole layers between amorphous silica and largely crystalline hafnia", "design": {"dopant": "V", "codopant": "Li", "share": 75}, "added_cations_1e14_per_cm2": {"Li": 5.44, "V": 1.81}, "method": "Learned potentials made this structure. NEP89 quenched the two films, and PET-MAD relaxed them, and then, with every mass set to 25 u, melted the middle of the stack at 5000 K, held it at 3200 K for 4.5 ps, cooled it to 1400 K in 9 ps and then to 100 K, and relaxed it. r²SCAN at 500 eV (PAW, Γ point, dipole correction) then relaxed it for up to 12 steps, towards 0.12 eV/Å. Atoms tagged 0 stayed where the potentials put them, and those tagged 2 moved as one body. The undoped stacks' and crystalline oxides' values were calculated beforehand in the DFT code, with the same PAW files. A threshold shift is the vacuum step of a blank, which is the same stack with a layer of HfO₂, less this stack's.", "check_against_measurements": "This method missed its check: for six elements, differences between mean shifts were 0.32 V off, where 0.25 was allowed and predicting no change gives 0.44. That supports a large change's direction, and not its size. The other quantities are unchecked. No measured shift was compared for Li. No measured shift was compared for V.", "limits": "There is no silicon channel, gate metal or fixed charge, and the layer was put at the interface by hand. The potentials have no explicit long-range electrostatics. PET-MAD's energies favour large dipoles more than r²SCAN's do, so it probably exaggerates differences between layers. The slab's free faces can set its gap. The melt's height is fixed by an assumed volume for each oxide, which the added thickness mostly repeats.", "note": "This is one small glass. Its step scatters from glass to glass by 0.6 to 1.2 V, depending on the layer, so only the mean of many is a prediction. A state's shares are as the DFT code divides it among the atoms, and another division would give other shares.", "zero_of_the_shifts": "The blank only adds HfO₂ to HfO₂, which should shift nothing, yet its vacuum step lies 0.26 ± 0.05 V from that of the stack with no layer, for an unknown cause. So the zero of these shifts is unsure by about that much, and those from the blank were mostly more negative than the measured ones.", "threshold_shift_of_all_cells_V": {"mean": -0.813, "standard_error": 0.087, "cells": 126, "mean_from_the_stack_with_no_layer": -0.547}, "r2SCAN": {"vacuum_step_hafnia_less_silica_eV": 0.23, "slab_gap_eV": 2.326, "highest_filled_state_shares": {"O": 0.95, "Si": 0.0, "Hf": 0.05, "Li": 0.0, "V": 0.0}, "lowest_empty_state_shares": {"O": 0.27, "Si": 0.01, "Hf": 0.03, "Li": 0.0, "V": 0.69}, "threshold_shift_V": -1.814, "largest_force_left_eV_per_angstrom": 0.098, "dopants": {"Li": {"effective_coordination_number": 3.01, "oxygen_bond_angstrom": 1.965, "share_of_its_oxygens_on_Si": 0.18, "share_of_its_oxygens_on_Hf": 0.76}, "V": {"effective_coordination_number": 3.73, "oxygen_bond_angstrom": 1.72, "share_of_its_oxygens_on_Si": 0.12, "share_of_its_oxygens_on_Hf": 0.75}}, "Si_O_Si_bridges": 46, "oxygens_on_one_Si": 4, "O_O_bonds": 0}, "structure_from_the_learned_potentials": {"cell_angstrom": [10.5, 10.5, 28.0], "elements": "O O Si O O O O Si O O O Si O O O Si O Si Si O O O O O O O Si O Si Si O O O Si O O Si O Si O Si O O O O Si O O Si O Si O O O O Si O O Si O O Si Si O O Si Si O Si Si O O O Hf O Hf O Hf Hf Hf Hf Hf O O O O O Hf O O O O O O O Hf O Hf O Hf O Hf O O Hf O Hf O Hf O O O Hf O O O O Hf O O O O O Hf O Hf Hf O O O Hf O Hf O O O O Hf O Hf O O O O O Li O O O V O Li Li Li Li Li O V O O", "tags": "0111011001111001111101001101100101010000011001100000110001111011000011011112221212222212111212112221222111221211112221221212112112111111222221211111111111111111", "positions_angstrom": [[8.967, 6.445, 8.158], [10.135, 0.008, 12.759], [2.414, 2.903, 11.59], [5.025, 6.803, 9.702], [9.405, 0.626, 8.044], [8.193, 5.902, 12.402], [9.356, 4.91, 10.31], [9.169, 3.607, 6.289], [5.308, 5.463, 5.33], [5.704, 0.016, 14.607], [8.324, 8.643, 12.459], [7.668, 7.321, 11.816], [3.598, 7.756, 11.678], [7.286, 8.563, 7.921], [1.901, 3.538, 7.571], [0.884, 0.379, 11.844], [7.579, 0.764, 12.703], [2.046, 4.374, 8.947], [9.634, 0.007, 9.489], [2.867, 9.437, 9.671], [4.008, 9.13, 7.41], [3.639, 4.712, 9.111], [6.119, 5.39, 7.763], [0.86, 5.498, 8.831], [4.674, 10.199, 11.37], [8.528, 0.754, 10.384], [3.455, 10.267, 8.406], [8.21, 3.159, 11.749], [3.309, 9.288, 11.215], [6.698, 5.622, 6.211], [3.082, 10.198, 5.249], [0.527, 0.324, 10.262], [2.336, 0.606, 7.582], [8.633, 10.081, 13.171], [7.866, 4.524, 5.864], [1.314, 1.901, 12.267], [9.377, 0.523, 6.417], [7.292, 7.122, 5.855], [1.704, 3.716, 5.968], [3.676, 7.601, 5.115], [1.979, 0.696, 5.987], [2.125, 9.878, 12.143], [6.06, 7.464, 12.129], [3.804, 6.419, 7.295], [4.608, 0.813, 8.929], [4.566, 4.23, 13.045], [6.228, 1.831, 10.667], [8.884, 2.026, 5.965], [8.414, 7.812, 8.832], [9.402, 3.874, 7.874], [4.685, 5.792, 8.486], [0.396, 0.261, 5.839], [1.694, 3.62, 10.342], [2.967, 3.817, 12.824], [2.661, 4.949, 5.405], [9.754, 5.168, 8.779], [0.123, 4.007, 5.606], [10.217, 4.443, 12.946], [7.668, 1.698, 11.37], [4.78, 5.212, 11.745], [7.75, 7.336, 10.222], [7.172, 8.71, 6.288], [9.067, 4.56, 11.869], [3.614, 2.038, 10.987], [8.358, 9.813, 5.918], [4.127, 9.036, 5.794], [3.829, 6.07, 5.712], [2.122, 2.226, 5.411], [4.839, 6.756, 11.303], [4.825, 1.106, 10.51], [5.762, 9.239, 5.622], [9.537, 8.895, 9.291], [2.281, 4.221, 16.989], [9.034, 4.863, 18.274], [5.035, 5.03, 14.332], [3.724, 9.381, 21.35], [0.222, 5.5, 22.83], [1.971, 1.544, 22.454], [7.131, 9.414, 16.051], [7.219, 4.137, 21.36], [5.436, 5.513, 18.83], [1.972, 6.796, 22.458], [8.962, 5.547, 20.879], [7.224, 7.945, 22.885], [8.959, 0.296, 20.867], [0.221, 7.942, 22.881], [3.666, 9.516, 19.231], [0.221, 4.134, 21.356], [9.467, 6.724, 18.04], [8.478, 9.997, 14.73], [7.208, 9.667, 19.271], [5.474, 8.266, 21.07], [7.071, 0.662, 17.232], [1.97, 5.546, 20.875], [3.755, 6.694, 18.989], [6.013, 6.002, 15.856], [7.219, 2.692, 22.883], [7.221, 9.383, 21.35], [8.968, 3.02, 21.067], [2.056, 5.333, 18.748], [8.97, 8.266, 21.066], [0.22, 9.382, 21.352], [7.216, 0.25, 22.825], [0.299, 4.447, 19.233], [0.098, 8.029, 16.931], [0.142, 9.698, 19.214], [8.967, 1.546, 22.453], [5.47, 3.02, 21.069], [5.431, 0.143, 18.637], [5.473, 5.549, 20.877], [3.659, 0.816, 17.56], [7.692, 4.737, 16.592], [1.857, 0.222, 18.584], [5.503, 2.179, 18.509], [3.723, 0.247, 22.823], [1.973, 3.017, 21.064], [0.222, 2.69, 22.876], [8.912, 0.337, 18.573], [5.468, 0.297, 20.865], [3.722, 7.941, 22.881], [1.924, 2.268, 18.394], [1.972, 8.267, 21.066], [7.192, 4.434, 19.187], [5.473, 6.796, 22.463], [8.545, 2.366, 18.412], [3.763, 2.845, 17.544], [5.469, 1.543, 22.453], [1.71, 6.834, 17.512], [3.729, 4.159, 19.237], [0.213, 0.249, 22.823], [7.001, 2.859, 17.296], [1.917, 9.288, 17.078], [3.543, 8.069, 17.548], [6.37, 6.859, 17.775], [1.361, 2.289, 15.42], [10.1, 3.834, 16.731], [7.218, 5.5, 22.841], [8.97, 6.797, 22.462], [3.718, 2.689, 22.883], [3.722, 4.133, 21.357], [1.968, 0.294, 20.87], [0.028, 7.273, 15.247], [3.721, 5.499, 22.832], [5.2, 9.289, 17.045], [4.136, 6.836, 16.114], [7.974, 7.853, 18.54], [5.249, 4.341, 17.133], [5.354, 2.776, 13.04], [6.689, 7.709, 15.05], [0.788, 2.655, 16.904], [7.101, 2.401, 15.212], [5.716, 8.652, 13.641], [0.623, 3.063, 13.801], [4.108, 0.132, 15.884], [9.899, 5.918, 14.194], [2.513, 5.806, 15.868], [4.509, 2.194, 15.565], [5.741, 1.781, 14.492], [8.8, 9.164, 17.226], [0.102, 1.029, 17.447]]}, "structure_after_r2SCAN": {"cell_angstrom": [10.5, 10.5, 28.0], "elements": "O O Si O O O O Si O O O Si O O O Si O Si Si O O O O O O O Si O Si Si O O O Si O O Si O Si O Si O O O O Si O O Si O Si O O O O Si O O Si O O Si Si O O Si Si O Si Si O O O Hf O Hf O Hf Hf Hf Hf Hf O O O O O Hf O O O O O O O Hf O Hf O Hf O Hf O O Hf O Hf O Hf O O O Hf O O O O Hf O O O O O Hf O Hf Hf O O O Hf O Hf O O O O Hf O Hf O O O O O Li O O O V O Li Li Li Li Li O V O O", "tags": "0111011001111001111101001101100101010000011001100000110001111011000011011112221212222212111212112221222111221211112221221212112112111111222221211111111111111111", "positions_angstrom": [[8.967, 6.445, 8.158], [10.049, -0.047, 12.914], [2.285, 2.86, 11.583], [5.003, 6.795, 9.707], [9.405, 0.626, 8.044], [8.067, 5.86, 12.347], [9.34, 4.911, 10.306], [9.169, 3.607, 6.289], [5.308, 5.463, 5.33], [5.343, 0.034, 14.605], [8.293, 8.596, 12.475], [7.595, 7.314, 11.806], [3.513, 7.749, 11.649], [7.286, 8.563, 7.921], [1.901, 3.538, 7.571], [0.758, 0.341, 11.939], [7.532, 0.721, 12.701], [2.032, 4.361, 8.953], [9.553, 0.002, 9.503], [2.808, 9.458, 9.656], [4.008, 9.13, 7.41], [3.622, 4.712, 9.109], [6.119, 5.39, 7.763], [0.86, 5.498, 8.831], [4.586, 10.182, 11.374], [8.362, 0.696, 10.323], [3.455, 10.267, 8.406], [8.179, 3.11, 11.687], [3.217, 9.286, 11.21], [6.698, 5.622, 6.211], [3.082, 10.198, 5.249], [0.386, 0.325, 10.36], [2.336, 0.606, 7.582], [8.507, 10.022, 13.259], [7.866, 4.524, 5.864], [1.199, 1.874, 12.31], [9.377, 0.523, 6.417], [7.292, 7.122, 5.855], [1.704, 3.716, 5.968], [3.676, 7.601, 5.115], [1.979, 0.696, 5.987], [2.026, 9.846, 12.152], [5.989, 7.481, 12.11], [3.804, 6.419, 7.295], [4.608, 0.813, 8.929], [4.365, 4.261, 13.07], [6.117, 1.847, 10.759], [8.884, 2.026, 5.965], [8.414, 7.812, 8.832], [9.402, 3.874, 7.874], [4.685, 5.792, 8.486], [0.396, 0.261, 5.839], [1.614, 3.559, 10.296], [2.786, 3.854, 12.761], [2.661, 4.949, 5.405], [9.754, 5.168, 8.779], [0.123, 4.007, 5.606], [10.09, 4.441, 12.971], [7.588, 1.651, 11.378], [4.686, 5.22, 11.771], [7.723, 7.358, 10.212], [7.172, 8.71, 6.288], [8.984, 4.537, 11.85], [3.48, 1.977, 10.983], [8.358, 9.813, 5.918], [4.127, 9.036, 5.794], [3.829, 6.07, 5.712], [2.122, 2.226, 5.411], [4.766, 6.754, 11.308], [4.741, 1.098, 10.534], [5.762, 9.239, 5.622], [9.537, 8.891, 9.272], [1.728, 4.211, 17.093], [8.462, 4.845, 18.418], [4.736, 5.063, 14.375], [3.131, 9.328, 21.458], [-0.371, 5.447, 22.938], [1.378, 1.492, 22.562], [6.659, 9.455, 16.092], [6.626, 4.084, 21.468], [4.844, 5.447, 18.949], [1.379, 6.744, 22.566], [8.369, 5.494, 20.987], [6.631, 7.892, 22.993], [8.367, 0.244, 20.975], [-0.371, 7.89, 22.989], [3.099, 9.481, 19.317], [-0.372, 4.081, 21.464], [8.908, 6.701, 18.168], [8.129, 9.885, 14.778], [6.627, 9.624, 19.37], [4.882, 8.214, 21.178], [6.52, 0.64, 17.332], [1.378, 5.493, 20.983], [3.18, 6.646, 19.089], [5.514, 6.017, 16.01], [6.626, 2.639, 22.991], [6.628, 9.33, 21.459], [8.375, 2.968, 21.175], [1.48, 5.287, 18.859], [8.378, 8.214, 21.175], [-0.372, 9.329, 21.46], [6.623, 0.197, 22.933], [-0.273, 4.395, 19.342], [-0.45, 7.994, 17.051], [-0.434, 9.663, 19.313], [8.374, 1.493, 22.561], [4.877, 2.967, 21.177], [4.861, 0.096, 18.727], [4.88, 5.496, 20.985], [3.087, 0.782, 17.619], [7.14, 4.724, 16.74], [1.291, 0.18, 18.683], [4.916, 2.126, 18.605], [3.13, 0.194, 22.932], [1.38, 2.964, 21.172], [-0.371, 2.637, 22.984], [8.336, 0.296, 18.711], [4.876, 0.244, 20.973], [3.129, 7.889, 22.989], [1.352, 2.227, 18.484], [1.379, 8.214, 21.174], [6.601, 4.362, 19.294], [4.88, 6.743, 22.571], [7.991, 2.319, 18.546], [3.192, 2.816, 17.608], [4.876, 1.49, 22.562], [1.152, 6.805, 17.641], [3.147, 4.1, 19.334], [-0.38, 0.197, 22.931], [6.445, 2.83, 17.445], [1.354, 9.24, 17.195], [3.004, 8.024, 17.648], [5.784, 6.826, 17.937], [0.839, 2.25, 15.541], [9.537, 3.798, 16.859], [6.625, 5.447, 22.949], [8.377, 6.744, 22.571], [3.125, 2.636, 22.991], [3.129, 4.081, 21.466], [1.376, 0.242, 20.979], [-0.446, 7.213, 15.368], [3.128, 5.446, 22.94], [4.674, 9.272, 17.1], [3.588, 6.768, 16.221], [7.376, 7.828, 18.625], [4.691, 4.303, 17.226], [5.118, 2.795, 13.107], [6.194, 7.718, 15.175], [0.211, 2.603, 17.018], [6.671, 2.376, 15.359], [5.476, 8.644, 13.647], [0.428, 3.038, 13.852], [3.67, 0.11, 15.971], [9.566, 5.886, 14.226], [1.883, 5.842, 16.023], [4.045, 2.164, 15.616], [5.331, 1.799, 14.589], [8.246, 9.14, 17.325], [-0.475, 0.986, 17.543]]}, "run_times": ["melt and quench of 2 cells with the learned potential PET-MAD, 64 runs (160 atoms): 2,052 to 5,844 s each on 4 vCPUs (AMD EPYC, Intel Xeon).", "r²SCAN relaxation, 127 runs (160 atoms): 99 to 671 s each on 16 vCPUs (AMD EPYC, Intel Xeon).", "HSE06 single point, 4 runs (160 atoms): 463 to 882 s each on 16 vCPUs (AMD EPYC, Intel Xeon)."]}